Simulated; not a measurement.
{"formula": "AuGaS2", "space_group": "Cc", "property": "point defect", "of": {"defect": "S on Ga's site"}, "method": {"name": "r²SCAN supercell at one k-point, searched from several starting structures in PBEsol, corrected for its size, and set against HSE06's band edges", "program": "VASP 6.6.1, with our DFT code for the band edges and the permittivity, and pydefect 0.10.1 for the correction"}, "notes": ["Charges from +3 to −3 were calculated, in a supercell of 48 atoms whose images lie 10.6 Å apart. There, at one mean-value k-point, away from Γ, VASP relaxed 27 defect structures with PBEsol, and then, with r²SCAN, the best at each charge that the defect held. A relaxation stops, often at its first step in the second functional, once it is predicted to gain under 4 meV more in the first or 8 meV in the second, and that gain is counted. One that runs out of steps may have up to 50 meV left. The size correction (after Kumagai and Oba) uses a static permittivity of 8.5 to 10.8 by axis.", "The band edges are HSE06's, by our DFT code, 2.1 eV apart. Aligned by the mean electrostatic potential, HSE06's valence-band top lies 0.33 eV below r²SCAN's, and its conduction-band bottom 0.09 eV above r²SCAN's, whose gap is 1.72 eV with the supercell's settings. These values leave out spin–orbit coupling, which narrows the ground state's gap by 0.15 eV. Unless it is said below, a deep level stays put while those edges move, so its depth changes by that edge's shift.", "Only the nearest neighbours are listed, so longer bonds may be left out.", "The remaining notes are on the crystal's structure and ground state.", "The gap in r²SCAN is typically 20 to 30% too narrow, by our tests.", "With spin–orbit coupling a gap in r²SCAN is usually too narrow, so it needn't be nearer the real one than the gap without."], "caution": "Some of these results are doubtful; see the notes after them.", "values": {"stable_charges": null, "transition_levels": null, "formation_energy_with_fermi_level_at_valence_band_top_eV": null, "formation_energy_with_fermi_level_in_mid_gap_eV": null}, "structure": {"cell": {"a": 8.648, "b": 8.611, "c": 6.265, "beta": 131.18}, "sites": [["Au", "4a", 0, 0.0125, 0], ["Ga", "4a", 0.0865, 0.3797, 0.4597], ["S", "4a", 0.1691, 0.38, 0.1793], ["S", "4a", 0.2568, 0.1706, 0.7707]], "relaxed_in": "r²SCAN", "starting_structure": "a calculated one from the Alexandria database"}, "ground_state": {"method": "r²SCAN", "program": "our DFT code", "energy_above_hull_meV_per_atom": 34, "magnetic_order": "none"}, "notes_on_the_results": {"notes": ["The defect's levels aren't settled, since at a charge of −1 the whole cell rearranged. Started from the same rearrangement, the perfect supercell gains nothing that matters in PBEsol, so the rearrangement is the defect's own, and reaches too far for this cell.", "The study goes on without counting those runs of the defect, so none of the numbers below is settled. As the Fermi level rises through the gap, the defect's charge goes from 0 to −1, then −3. (0/−1) lies 0.50 eV above the valence-band top and 1.65 eV below the conduction-band bottom: its hole traps itself on and around one S (one with 1 Au and 1 Ga neighbours). That comes from the closed shell's own orbital, counted from the band edge, which avoids the self-interaction that spreads such a carrier. This level moves with that edge, so HSE06's shift is no part of its depth. (−1/−3) lies 1.36 eV above the valence-band top and 0.79 eV below the conduction-band bottom. It takes more than one electron at once, but there the charge −2 lies 0.05 eV higher, so near that a negative U isn't shown.", "At a charge of −1, it has 2 S at 2.07 to 2.19 Å, where Ga had 4 S at 2.29 to 2.33 Å (of which 2 S are now 2.90 to 3.37 Å away), and lies 0.7 Å off the site. At a charge of −3, it has 1 S at 2.07 Å and 1 Ga at 2.53 Å, where Ga had 4 S at 2.29 to 2.33 Å (of which 3 S are now 2.96 to 3.86 Å away), and lies 1.5 Å off the site, and one S atom has moved 1.1 Å away from the defect's site. At a charge of 0 the defect has the trapped hole. 39% of its orbital is on one S, with 29% in all on two more S and 7% on one Au, up to 4.6 Å away. The first S's bond to Ga, of 2.21 Å, lengthens by 0.04 Å, and its bond to Au, of 2.31 Å, shortens by 0.04 Å. The S moves 0.20 Å relative to those neighbours.", "Formation energy, not settled: 1.96 eV with the Fermi level in mid-gap (2.53 eV at the valence-band top and −0.69 eV at the conduction-band bottom), under the conditions of growth that favour the defect most, with chemical potentials, counted from the elements at 0 K, of −0.17 eV for S and −1.78 eV for Ga, in equilibrium with solid Au₂S from the Materials Project, solid Ga₂S₃ from the Materials Project and solid AuS from our own calculations. Under the conditions that favour it least, it costs 0.42 eV more. Where the energy is below zero, the defect would form until it had moved the Fermi level. These energies put the crystal 34 meV per atom above its competing phases of other formulas, so it is taken as level with them, which narrows the chemical potentials' range or fixes them.", "At a charge of −3 the defect can capture a hole from the valence-band top, which frees 1.31 eV. Its luminescence isn't settled, since its levels aren't, so these numbers are only for information. The atoms then move, by 9.6 amu^½ Å in mass-weighted distance, and give 0.42 eV to phonons, so the emission peaks at 0.89 eV. By the forces that set off that motion, the phonons' mean energy is 12 meV, and so the Huang–Rhys factor is 36. That makes the band 0.16 eV wide at half its height in the cold, and 0.35 eV at 300 K. The two states' parabolas cross 0.47 eV up, which is the classical barrier to capture without light. Any error in HSE06's gap passes into these energies. This capture is at the level (−2/−3), 1.31 eV above the valence-band top and 0.84 eV below the conduction-band bottom. That isn't among the levels above, since the state at a charge of −2 misses being stable by 0.05 eV where it comes nearest. In that state, with one unpaired electron and 73% of the atoms' spin on two S, it has 1 S at 2.04 Å, where Ga had 4 S at 2.29 to 2.33 Å (of which 3 S are now 2.74 to 3.58 Å away), and lies 1.1 Å off the site, and one S atom has moved 1.0 Å away from the defect's site.", "At a charge of +1 and −1 at least one starting structure didn't settle, or rearranged the whole cell, and is left out.", "These further numbers aren't settled. Another state at a charge of −1 isn't counted, since the whole cell rearranged. If it is counted, then by r²SCAN's own states, at +2, +1, 0, −1, −2 and −3, without the trapped one, (0/−1) lies 0.19 eV above the valence-band top, and (−1/−3) lies 0.67 eV below the conduction-band bottom. The formation energy in mid-gap is then 1.72 eV, under the conditions of growth that favour the defect most.", "The remaining notes are on the crystal's structure and ground state.", "Learned potentials relaxed some other structures of this formula and put them higher, and DFT didn't calculate them, so one may still be lower."], "on_the_method": {"known_error": "This sort of defect wasn't checked systematically, but donors' levels deeper than 0.1 eV were 0.4 eV from measured ones on average, and anion vacancies' 0.6 eV; formation energies were 0.5 eV off for Schottky and Frenkel pairs, nearly all in halides, and a like calculation of neutral oxygen vacancies was 0.8 eV off."}}, "run_times": {"this_property": ["Our DFT code, r²SCAN single point (8 atoms, 60 k-points): 22 s on 4 vCPUs (Intel Xeon).", "Our DFT code, HSE06 single point with band energies (8 atoms, 60 k-points, bands at 4 k-points): 75 s on 16 vCPUs (Intel Xeon).", "Our DFT code, r²SCAN single point with band energies (8 atoms, 5×5×5 k-mesh, bands at 4 k-points): 6 s on 4 vCPUs (AMD EPYC).", "Our DFT code, r²SCAN DFPT Γ-point phonons, permittivity and Born charges with their ground state (8 atoms, 100 k-points, further k-points of its own for the field's response): 90 s on 16 vCPUs (Intel Xeon).", "pydefect, finite-size charge corrections, 40 runs: 1 to 4 s each on 4 vCPUs, summing to 88 s.", "Its runs, timed or not, include those on the perfect crystal, and any on an element, but not those behind its hull of competing phases."]}}